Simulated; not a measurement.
{"material": "GaSe on MgPSe₃", "family": "stacked monolayers of unlike semiconductors", "design": {"first": "MgPSe3", "second": "GaSe"}, "what": "The band offsets of one monolayer on another. The barrier for an electron is the second sheet's conduction edge less the first's, and for a hole the first's valence edge less the second's. Where a sheet's two faces are of different elements, the one named last faces the other sheet. A polar sheet's free structure may be given either way up. No sheet's stability was tested. Structures are Cartesian, in Å.", "method": "Each free sheet is relaxed in r²SCAN+rVV10 within its structure type, after a rough relaxation in PBEsol. Its band edges against the vacuum are HSE06's, with r²SCAN's shift by spin–orbit coupling. A slightly strained common cell, relaxed in r²SCAN+rVV10, adds the dipole that joining makes. It stands for a twisted or incommensurate stack, on which the spacing and binding depend. The sheets' mixing of states and screening of each other are left out, as are excitons, and an alloy is one ordered cell. All is in VASP, without spin polarisation.", "check_against_measurements": {"summary": "No barrier for electrons was scored against a measurement in this family. Five between dichalcogenides of Mo, W or Pt were missed by 0.07 eV on average (Baranowski 2017, Li 2021, Catanzaro 2023, Zhao 2024, Zhang 2025). The one that was found for another sheet, from MoS₂ into BN, is converted from two measurements for holes that disagree (Xing 2020, Huberich 2026), and the calculation is 1.3 eV under their mean. The barrier for holes failed its check, mostly through doubtful measurements that it missed by up to 2.8 eV, as from WSe₂ into SnS₂ (Zribi 2019). It was 0.4 to 0.5 eV too small into BN from three dichalcogenides (Ulstrup 2019, Sushko 2020, Magorrian 2022), and 0.4 too large from MoSe₂ into PbI₂ (Xiao 2020). From WS₂ into GaS it is 0.97 eV, against 0.58 for stoichiometric GaS and 0.92 for a sulphur-poor film (Lu 2021). The least change below is a guess from those misses. No binding energy was checked.", "properties": {"barrier for electrons": {"bar": "unchecked", "least_change_taken_as_resolved": "0.6 eV"}}, "failed": {"barrier for holes": "an error in a change of 1.12 eV, against a bar of 0.35 and 1.07 for predicting no change, mostly through three doubtful measurements among nine"}}, "caution": "Some of these results are doubtful; see the notes after them.", "first": {"name": "MgPSe3", "formula": "MgPSe3", "structure_type": "a honeycomb of cations around pairs of P, like FePS₃", "edges_against_the_facing_vacuum_eV": {"r2SCAN": {"valence": -6.243, "conduction": -3.747}, "HSE06": {"valence": -6.587, "conduction": -3.539}, "HSE06_with_spin_orbit_shift": {"valence": -6.573, "conduction": -3.535}}, "edges_in_this_cell's_zone": ["K", "K"], "gap_eV": 3.039, "least_direct_gap_eV": 3.039, "vacuum_rise_from_far_to_facing_side_eV": -0.0, "before_relaxing": {"symbols": ["Mg", "Mg", "Se", "Se", "Se", "Se", "Se", "Se", "P", "P"], "cell": [[6.404, 0.0, 0.0], [-3.202, 5.546027, 0.0], [0.0, 0.0, 17.430287]], "positions": [[0.0, 0.0, 8.74005], [3.202, 1.848676, 8.690238], [1.034246, 1.860877, 7.0], [-1.07331, 1.883431, 10.430287], [-2.107556, 3.719905, 7.0], [-1.034246, 5.533825, 10.430287], [1.07331, 5.511272, 7.0], [2.107556, 3.674797, 10.430287], [0.0, 3.697351, 7.608513], [0.0, 3.697351, 9.821775]]}, "relaxed": {"symbols": ["Mg", "Mg", "Se", "Se", "Se", "Se", "Se", "Se", "P", "P"], "cell": [[6.390194, -0.0, 0.0], [-3.195097, 5.53407, 0.0], [0.0, 0.0, 17.432024]], "positions": [[0.0, 0.0, 8.762135], [3.195097, 1.84469, 8.66989], [1.029954, 1.853547, 7.0], [5.315292, 1.879497, 10.432025], [-2.104855, 3.715331, 7.0], [2.165143, -0.008857, 10.432025], [1.074901, 5.499263, 7.0], [2.104855, 3.663429, 10.432025], [0.0, 3.68938, 7.608555], [0.0, 3.68938, 9.82347]]}}, "second": {"name": "GaSe", "formula": "GaSe", "structure_type": "like GaSe, with pairs of bonded cations", "edges_against_the_facing_vacuum_eV": {"r2SCAN": {"valence": -6.069, "conduction": -3.491}, "HSE06": {"valence": -6.356, "conduction": -3.353}, "HSE06_with_spin_orbit_shift": {"valence": -6.333, "conduction": -3.35}}, "edges_in_this_cell's_zone": ["0.28 Å⁻¹ from Γ", "Γ"], "gap_eV": 2.983, "least_direct_gap_eV": 3.05, "vacuum_rise_from_far_to_facing_side_eV": 0.0, "before_relaxing": {"symbols": ["Se", "Ga", "Ga", "Se"], "cell": [[3.7268, 0.0, 0.0], [-1.8634, 3.227503, 0.0], [0.0, 0.0, 18.655148]], "positions": [[0.0, 2.151669, 7.0], [0.0, 0.0, 8.107574], [0.0, 0.0, 10.547574], [0.0, 2.151669, 11.655148]]}, "relaxed": {"symbols": ["Se", "Ga", "Ga", "Se"], "cell": [[3.751026, 0.0, 0.0], [-1.875513, 3.248484, 0.0], [0.0, 0.0, 18.760122]], "positions": [[-0.0, 2.165656, 7.0], [-0.0, 0.0, 8.164081], [-0.0, 0.0, 10.596041], [-0.0, 2.165656, 11.760122]]}}, "alignment": "type II, with electrons in MgPSe₃ and holes in GaSe, 2.78 eV apart", "barriers_from_first_into_second_eV": {"electron": 0.202, "hole": -0.257}, "stack": {"principal_strains": [[0.0295, 0.0295], [-0.0271, -0.0271]], "spacing_A": 3.608, "rigid_binding_meV_per_A2": 11.8, "rise_of_second_sheet_by_the_dipole_eV": 0.017, "before_relaxing": {"symbols": ["Mg", "Mg", "Se", "Se", "Se", "Se", "Se", "Se", "P", "P", "Mg", "Mg", "Se", "Se", "Se", "Se", "Se", "Se", "P", "P", "Mg", "Mg", "Se", "Se", "Se", "Se", "Se", "Se", "P", "P", "Mg", "Mg", "Se", "Se", "Se", "Se", "Se", "Se", "P", "P", "Se", "Ga", "Ga", "Se", "Se", "Ga", "Ga", "Se", "Se", "Ga", "Ga", "Se", "Se", "Ga", "Ga", "Se", "Se", "Ga", "Ga", "Se", "Se", "Ga", "Ga", "Se", "Se", "Ga", "Ga", "Se", "Se", "Ga", "Ga", "Se", "Se", "Ga", "Ga", "Se", "Se", "Ga", "Ga", "Se", "Se", "Ga", "Ga", "Se", "Se", "Ga", "Ga", "Se", "Se", "Ga", "Ga", "Se"], "cell": [[13.157714, 0.0, 0.0], [-6.578857, 11.394914, 0.0], [0.0, 0.0, 25.468147]], "positions": [[0.0, 0.0, 8.762135], [3.289428, 1.899152, 8.66989], [1.060362, 1.908271, 7.0], [5.47222, 1.934987, 10.432025], [-2.166998, 3.825022, 7.0], [-4.34979, 11.385796, 10.432025], [1.106636, 5.661623, 7.0], [2.166998, 3.771588, 10.432025], [0.0, 3.798305, 7.608555], [0.0, 3.798305, 9.82347], [-3.289428, 5.697457, 8.762135], [0.0, 7.59661, 8.66989], [-2.229066, 7.605728, 7.0], [2.182791, 7.632444, 10.432025], [-5.456427, 9.522479, 7.0], [-1.060362, 5.688339, 10.432025], [-2.182792, 11.35908, 7.0], [-1.12243, 9.469045, 10.432025], [-3.289428, 9.495762, 7.608555], [-3.289428, 9.495762, 9.82347], [6.578857, 0.0, 8.762135], [9.868285, 1.899152, 8.66989], [7.639219, 1.908271, 7.0], [-1.106637, 1.934987, 10.432025], [4.411859, 3.825022, 7.0], [2.229066, 11.385796, 10.432025], [7.685493, 5.661623, 7.0], [8.745855, 3.771588, 10.432025], [6.578857, 3.798305, 7.608555], [6.578857, 3.798305, 9.82347], [3.289429, 5.697457, 8.762135], [6.578857, 7.59661, 8.66989], [4.349791, 7.605728, 7.0], [-4.396066, 7.632444, 10.432025], [1.12243, 9.522479, 7.0], [5.518495, 5.688339, 10.432025], [4.396065, 11.35908, 7.0], [5.456427, 9.469045, 10.432025], [3.289429, 9.495762, 7.608555], [3.289429, 9.495762, 9.82347], [7.394923, 6.013546, 18.468147], [7.900989, 8.058787, 17.304066], [7.900989, 8.058787, 14.872106], [7.394923, 6.013546, 13.708025], [8.407055, 2.507418, 18.468147], [8.913121, 4.552659, 17.304066], [8.913121, 4.552659, 14.872106], [8.407055, 2.507418, 13.708025], [2.84033, 10.396205, 18.468147], [9.925252, 1.046532, 17.304066], [9.925252, 1.046532, 14.872106], [2.84033, 10.396205, 13.708025], [3.852462, 6.890078, 18.468147], [4.358527, 8.935319, 17.304066], [4.358527, 8.935319, 14.872106], [3.852462, 6.890078, 13.708025], [4.864593, 3.38395, 18.468147], [5.370659, 5.429191, 17.304066], [5.370659, 5.429191, 14.872106], [4.864593, 3.38395, 13.708025], [-0.702132, 11.272737, 18.468147], [6.382791, 1.923064, 17.304066], [6.382791, 1.923064, 14.872106], [-0.702132, 11.272737, 13.708025], [0.31, 7.76661, 18.468147], [0.816066, 9.811851, 17.304066], [0.816066, 9.811851, 14.872106], [0.31, 7.76661, 13.708025], [1.322132, 4.260482, 18.468147], [1.828198, 6.305723, 17.304066], [1.828198, 6.305723, 14.872106], [1.322132, 4.260482, 13.708025], [2.334264, 0.754355, 18.468147], [2.84033, 2.799596, 17.304066], [2.84033, 2.799596, 14.872106], [2.334264, 0.754355, 13.708025], [-3.232461, 8.643142, 18.468147], [-2.726395, 10.688383, 17.304066], [-2.726395, 10.688383, 14.872106], [-3.232461, 8.643142, 13.708025], [-2.22033, 5.137014, 18.468147], [-1.714264, 7.182255, 17.304066], [-1.714264, 7.182255, 14.872106], [-2.22033, 5.137014, 13.708025], [11.949516, 1.630886, 18.468147], [-0.702132, 3.676128, 17.304066], [-0.702132, 3.676128, 14.872106], [11.949516, 1.630886, 13.708025], [6.382791, 9.519673, 18.468147], [0.31, 0.17, 17.304066], [0.31, 0.17, 14.872106], [6.382791, 9.519673, 13.708025]]}, "relaxed": {"symbols": ["Mg", "Mg", "Se", "Se", "Se", "Se", "Se", "Se", "P", "P", "Mg", "Mg", "Se", "Se", "Se", "Se", "Se", "Se", "P", "P", "Mg", "Mg", "Se", "Se", "Se", "Se", "Se", "Se", "P", "P", "Mg", "Mg", "Se", "Se", "Se", "Se", "Se", "Se", "P", "P", "Se", "Ga", "Ga", "Se", "Se", "Ga", "Ga", "Se", "Se", "Ga", "Ga", "Se", "Se", "Ga", "Ga", "Se", "Se", "Ga", "Ga", "Se", "Se", "Ga", "Ga", "Se", "Se", "Ga", "Ga", "Se", "Se", "Ga", "Ga", "Se", "Se", "Ga", "Ga", "Se", "Se", "Ga", "Ga", "Se", "Se", "Ga", "Ga", "Se", "Se", "Ga", "Ga", "Se", "Se", "Ga", "Ga", "Se"], "cell": [[13.157714, 0.0, 0.0], [-6.578857, 11.394914, 0.0], [0.0, 0.0, 25.83397]], "positions": [[-0.000125, -0.001575, 8.731194], [3.287721, 1.898563, 8.648225], [1.04076, 1.94507, 7.000704], [5.501101, 1.963219, 10.387078], [-2.124064, 3.824843, 7.003044], [-4.333187, 11.342256, 10.379022], [1.085737, 5.628548, 7.0], [2.137708, 3.767456, 10.370598], [0.002325, 3.800148, 7.58526], [0.006102, 3.800763, 9.79258], [-3.291972, 5.697759, 8.731877], [-0.000841, 7.596524, 8.649879], [-2.24774, 7.64105, 7.001957], [2.201786, 7.670282, 10.387957], [-5.414444, 9.519729, 7.002884], [-1.031674, 5.654946, 10.383037], [-2.205592, 11.322321, 7.004145], [-1.16495, 9.467543, 10.39064], [-3.288932, 9.49258, 7.589382], [-3.290103, 9.48955, 9.797706], [6.578703, -0.000659, 8.73188], [9.866084, 1.899384, 8.647671], [7.619618, 1.946841, 7.002627], [-1.08179, 1.972824, 10.369742], [4.454953, 3.822886, 7.003203], [2.241165, 11.358389, 10.374953], [7.661535, 5.626917, 7.002643], [8.708686, 3.783813, 10.381802], [6.578703, 3.798602, 7.591233], [6.578697, 3.799528, 9.800733], [3.289594, 5.696452, 8.731862], [6.577701, 7.595671, 8.650262], [4.329836, 7.643479, 7.004565], [-4.379292, 7.660871, 10.385904], [1.162189, 9.520092, 7.000962], [5.53093, 5.64999, 10.392701], [4.373576, 11.322663, 7.002453], [5.408424, 9.47335, 10.386579], [3.286562, 9.496587, 7.588877], [3.284191, 9.498767, 9.796832], [7.396681, 6.011129, 18.832854], [7.903334, 8.053206, 17.623618], [7.905052, 8.054668, 15.196717], [7.39738, 6.013296, 13.98159], [8.405754, 2.508758, 18.833031], [8.914748, 4.552119, 17.620117], [8.911738, 4.550318, 15.192226], [8.40392, 2.500249, 13.988417], [2.842052, 10.397588, 18.831426], [9.922834, 1.048891, 17.622447], [9.919766, 1.044769, 15.198448], [2.844976, 10.389419, 13.993177], [3.853043, 6.889537, 18.83397], [4.359698, 8.933876, 17.623214], [4.361766, 8.931786, 15.1962], [3.855342, 6.88961, 13.983209], [4.862176, 3.386805, 18.833507], [5.371808, 5.430734, 17.621649], [5.373215, 5.431746, 15.192816], [4.860512, 3.389316, 13.986192], [-0.700313, 11.276139, 18.831941], [6.379784, 1.929446, 17.623312], [6.378382, 1.925289, 15.195649], [-0.701121, 11.275532, 13.983721], [0.312727, 7.768655, 18.832266], [0.819073, 9.81583, 17.622797], [0.81542, 9.811627, 15.194222], [0.308974, 7.76712, 13.980896], [1.31892, 4.261472, 18.831828], [1.829818, 6.306339, 17.622178], [1.828828, 6.310527, 15.193389], [1.314902, 4.263892, 13.997654], [2.331608, 0.754776, 18.832721], [2.83629, 2.802149, 17.625268], [2.840521, 2.805878, 15.201616], [2.333757, 0.763444, 14.000495], [-3.229707, 8.64009, 18.83157], [-2.726082, 10.688911, 17.628863], [-2.722461, 10.689499, 15.201415], [-3.230049, 8.646927, 13.989018], [-2.220074, 5.136899, 18.832607], [-1.708524, 7.180123, 17.623092], [-1.710051, 7.181675, 15.194059], [-2.226525, 5.134749, 13.98808], [11.948346, 1.629291, 18.832797], [-0.704488, 3.673529, 17.62252], [-0.707714, 3.677003, 15.198268], [11.94793, 1.62435, 14.00703], [6.383896, 9.515217, 18.83397], [0.307073, 0.164914, 17.626888], [0.312562, 0.166227, 15.205439], [6.391675, 9.519314, 13.994127]]}}, "notes_on_the_results": {"warnings": ["One barrier is too near zero for this method to settle the type of alignment."]}, "run_times": ["r²SCAN+rVV10 relaxation of a free sheet in VASP, on 5×5 k-points (10 atoms): 981 s on 16 vCPUs (AMD EPYC).", "r²SCAN and HSE06 bands of a free sheet in VASP, on 6×6 k-points (10 atoms): 376 s on 60 vCPUs (AMD EPYC).", "r²SCAN bands of a free sheet with spin–orbit coupling in VASP, on 6×6 k-points (10 atoms): 113 s on 60 vCPUs (AMD EPYC).", "r²SCAN+rVV10 relaxation of a free sheet in VASP, on 9×9 k-points (4 atoms): 320 s on 16 vCPUs (AMD EPYC).", "r²SCAN and HSE06 bands of a free sheet in VASP, on 12×12 k-points (4 atoms): 232 s on 16 vCPUs (AMD EPYC).", "r²SCAN bands of a free sheet with spin–orbit coupling in VASP, on 24×24 k-points (4 atoms): 278 s on 16 vCPUs (AMD EPYC).", "r²SCAN+rVV10 search for the stack's spacing in VASP, on 2×2 k-points (92 atoms): 4,384 s on 60 vCPUs (AMD EPYC).", "r²SCAN+rVV10 relaxation of the stack in VASP, on 2×2 k-points (92 atoms): 1,945 s on 60 vCPUs (Intel Xeon).", "r²SCAN+rVV10 energy and dipole of the stack in VASP, on 2×2 k-points (92 atoms): 654 s on 60 vCPUs (Intel Xeon).", "r²SCAN+rVV10 energy and dipole of the stack's lower sheet in VASP, on 2×2 k-points (40 atoms): 457 s on 60 vCPUs (AMD EPYC).", "r²SCAN+rVV10 energy and dipole of the stack's upper sheet in VASP, on 2×2 k-points (52 atoms): 943 s on 60 vCPUs (AMD EPYC)."]}